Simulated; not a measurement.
{"series": "On bare CoO(100), one Co atom takes one CH₃COO after another", "what_changes": "their number", "about": "These values are gathered from the members' own records, and the series may have further members that aren't given here. A pair of members is compared in the methods that have both. The methods disagree on it if two put it in opposite orders, each by more than any stated margin, and it's otherwise too close to tell if one is within that margin. Signs are counted likewise. A percentage is null where the mean size is within the margin. Agreement between methods doesn't show that they're right.", "quantities": [{"quantity": "the energy to take up the last ligand from its acid, in eV", "methods_and_checks": ["A model of a step in thermal atomic layer etching. Materials and reagents are varied systematically, so this pair needn't be a known or workable etch. Each value is the energy of its equation's right side less the left, so a large positive one is a very unfavourable step. What isn't in square brackets is a gas. Each gas is the one written molecule, though some would condense or form dimers, as those of Al and Ga do strongly. Plane-wave PAW DFT, with no zero-point terms. Learned potentials proposed the structures, r²SCAN+rVV10 converged them, and any other method is a single point on those. RPBE has no dispersion term, so can put a state that dispersion binds, as it does a large adsorbed molecule, far too high. This sort missed our check against whether acetylacetone etches oxide powders continuously, a little or not at all, which tests only an order. Over 9 cases, the energy of an atom's whole removal from one flat face in r²SCAN+rVV10 put 7 of 20 like pairs (35%) in the measured order, where the mark was 75% and chance gives 50%. So these energies alone don't tell which oxides an acid etches. No other acid was tested. Split afterwards, 4 of 6 pairs of one valence were right, but only 3 of the other 14. The likely reason is that these energies lack the entropy of the gas that is used up, and so favour a metal that takes more ligands. With two or more ligands on the atom, one search alone can miss a far lower form. "], "members": [{"member": "1", "note": "[surface] + CH₃COOH → [Co with 1 CH₃COO, 1 H]. HSE06-D3(BJ) and rev-vdW-DF2 are less sure here.", "r²SCAN+rVV10": -1.57, "HSE06-D3(BJ)": -1.46, "rev-vdW-DF2": -1.38, "RPBE": -0.48}, {"member": "2", "note": "[Co with 1 CH₃COO, 1 H] + CH₃COOH → [Co with 2 CH₃COO, 2 H]. With 2 CH₃COO, a form with a ligand on a neighbouring atom may lie lower. HSE06-D3(BJ) and rev-vdW-DF2 are less sure here. Its own record lists a doubt.", "r²SCAN+rVV10": -1.49, "HSE06-D3(BJ)": -0.99, "rev-vdW-DF2": -1.76, "RPBE": -0.62}], "agreement": {"margin": 0.03, "all methods but RPBE": {"on_each_member's_sign": {"agree": 2, "disagree": 0}, "on_each_pair's_order": {"agree": 0, "disagree": 1}}, "all methods": {"on_each_member's_sign": {"agree": 2, "disagree": 0}, "on_each_pair's_order": {"agree": 0, "disagree": 1}}, "HSE06-D3(BJ) against r²SCAN+rVV10": {"on_each_member's_sign": {"agree": 2, "disagree": 0}, "on_each_pair's_order": {"agree": 1, "disagree": 0}, "mean_difference": 0.305, "mean_absolute_difference_as_percent_of_the_mean_size": 19.9, "mean_absolute_difference_in_changes_between_members_as_percent_of_their_mean_size": 487.5}, "rev-vdW-DF2 against r²SCAN+rVV10": {"on_each_member's_sign": {"agree": 2, "disagree": 0}, "on_each_pair's_order": {"agree": 0, "disagree": 1}, "mean_difference": -0.04, "mean_absolute_difference_as_percent_of_the_mean_size": 15.0, "mean_absolute_difference_in_changes_between_members_as_percent_of_their_mean_size": 575.0}, "RPBE against r²SCAN+rVV10": {"on_each_member's_sign": {"agree": 2, "disagree": 0}, "on_each_pair's_order": {"agree": 0, "disagree": 1}, "mean_difference": 0.98, "mean_absolute_difference_as_percent_of_the_mean_size": 64.1, "mean_absolute_difference_in_changes_between_members_as_percent_of_their_mean_size": 275.0}}}]}